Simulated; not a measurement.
{"what": "Modifying a surface, as before an etch: O replaced by 2 F, on a rearranged form of bare β-Ga₂O₃(010)", "coverage": "1 exchange in the cell, which is 0.7 per nm², or 1/2 for each (1×1) cell of the unreconstructed face", "series": "The coverage changes, through 1, 4, 7, 10 and 14 in the cell.", "method": "Plane-wave PAW DFT in our DFT code, with a smooth cutoff centred on 570 eV, a Γ-centred 2×2 mesh, a dipole correction, and Gaussian smearing of 0.02 eV, extrapolated to zero. Slabs and gases were relaxed in r²SCAN+rVV10. RPBE, rev-vdW-DF2 and HSE06 are single points on the r²SCAN+rVV10 structures and lattice, and of those only rev-vdW-DF2 has dispersion. The cell keeps the untreated lattice, so a modified layer can be strained. Energies have no zero-point, thermal or spin–orbit terms, and none is a barrier. Each slab's energy had a search for lower electronic states, spin-polarised ones included (a lighter one in HSE06). Each gas is the lowest of a few shapes, in each functional's own lowest spin, which needn't be the measured ground state.", "starting_surface": "Ga₄₈O₇₂, over 137.4 Å². The slab was cut from the bulk crystal, with 6 planes, of which the lowest 2 are held. Its back is bare and relaxed. All that, and any count in its name, describes the surface as it was first made. A further search with nothing added, on learned potentials and then in DFT, found a rearranged form, which is the start here. Its energy against the first, in eV a cell, is -1.19 in r²SCAN+rVV10, -2.11 in RPBE and -1.30 in rev-vdW-DF2. Back bonds broken: 10 Ga–O. New ones: 14 Ga–O. Atoms other than H, N, O, S and halogens that lie over 1.2 Å from the first places that they best match: 4 Ga (up to 4.7 Å). Its top, from which heights count, lies 1.4 Å above the first form's. A real surface needn't have this form.", "search": "Basin hopping with short anneals, on the learned potentials PET-MAD-XS and PET-MAD-S (1.6), which have no spin, tried 5,096 structures, with the added atoms on the surface, in its bonds and beneath it. The lowest from a search that began on the surface as it was first made was a start and a candidate too. The lowest structures at a neighbouring coverage (after a further search) and with other added elements were also tried here, first on a learned potential. The surface's own atoms could move, but none was added or lost beyond the exchange, which fixes only the net composition. A structure didn't count if a molecule had come off, if two like added atoms had bonded, if one lay among the held atoms, or if it stood over 6 Å above the starting top. DFT calculated 18 of them and relaxed 10, with PET-MAD-S choosing the optimiser's steps. The lowest in this cell needn't be the real surface's form, nor one that it can reach.", "known_errors": "This surface's values haven't been checked against measurements. On elemental metals, r²SCAN+rVV10 overbound 14 measured adatoms by a mean 12% of their bonds (0.41 eV), and RPBE erred by 5%. Against nine measured enthalpies of reactions among main-group gases, the bare electronic energies were off by a mean 2% (0.16 eV) in r²SCAN+rVV10, 8% in RPBE, 5% in rev-vdW-DF2 and 2% in HSE06. Against four of tungsten's fluorides, which also lack spin–orbit coupling, r²SCAN+rVV10 overbound by a mean 7% (0.9 eV). Removal energies haven't been checked against measurements, and aren't etch rates. They can jump by several eV between coverages, with how well the hole heals. Of about 1,600 whose remaining atoms another calculation also reached, a fifth were over 10% lower with the rest in its lowest known form. RPBE's removal energies can be far below the others'. In one test each on Si, TiN and HfO₂, relaxing the slabs in RPBE at its own volume raised them by 1, 5 and 19% (up to 0.65 eV), which closed under a fifth of that difference. A second search, twice as hard and from another seed, ended over 0.05 eV a cell above or below the first in 3 of 78 plain overlayers, and in 33 of 76 rebuilt layers. Those 33 differed by a median 3% of the mean reaction energy (0.04 eV), and four by over 10%. On the same structures and one k-point, VASP differed from our DFT code by a mean 0.7% in both 173 reaction energies (0.01 eV) and 100 removal energies (0.03 eV). Lower structures can still have been missed. A rebuilt layer's shift of levels depends on the structure that its search ended in, which all the methods share. In 76 such layers a second search moved it by a mean 22% (0.24 eV) in r²SCAN+rVV10, and by up to 2 eV, with a change of sign. It moved 78 plain overlayers' shifts by a mean 4%, and seven of those by 0.05 to 0.5 eV.", "lowest_structure_in_r²SCAN+rVV10": "Back bonds broken in the cell, besides those of the atoms that were exchanged: 2. Added atoms that lie beneath a neighbour: 0.", "reaction_energies_eV (negative is downhill)": [{"reaction": "O(surface) + 2 HF(g) → 2 F(surface) + H₂O(g)", "mean_from_the_starting_surface": {"r²SCAN+rVV10": -2.51, "RPBE": -1.62, "rev-vdW-DF2": -2.02, "HSE06": -2.22}, "methods_on_its_sign": "they agree"}, {"reaction": "O(surface) + F₂(g) → 2 F(surface) + 1/2 O₂(g)", "mean_from_the_starting_surface": {"r²SCAN+rVV10": -5.65, "RPBE": -4.66, "rev-vdW-DF2": -5.02, "HSE06": -5.42}, "methods_on_its_sign": "they agree"}], "the_modified_layer": {"about": "All in r²SCAN+rVV10, as means over each group. For the surface's own atoms, two numbers are the values before and after the modification. Bonds are judged by distance. A back bond joins two of the starting surface's atoms, other than H and terminal groups, and counts as broken once it's 25% longer or another atom has gone into it. ICOHP (more negative for a stronger covalent bond, and not a bond energy) and the bond order ICOBI come from our DFT code's own, still provisional projection, and compare only between bonds of the same elements. Bader's charges are left out where their basins are in doubt. Löwdin's depend on the projection, and show only trends.", "added_atoms": [{"atoms": "2 F, bonded to 2 Ga", "height_over_those_Å": 0.83, "Bader_charge_e": -0.76, "Löwdin_charge_e": -0.45, "F–Ga": {"length_Å": 1.968, "range_Å": [1.87, 2.12], "ICOHP_eV": -4.24, "ICOBI": 0.38}}], "lowest_and_highest_added_atom_over_the_starting_top_Å": [-1.58, 0.06], "mean_distance_to_the_nearest_like_added_atom_Å": {"F": 6.04}, "the_surface's_atoms": [{"atoms": "4 Ga, bonded to 1 F of the added atoms", "rise_Å": 0.01, "Bader_charge_e": [1.94, 1.99], "change_of_Löwdin_charge_e": 0.05, "back_bonds_an_atom": {"before": 4.8, "kept": 3.8, "broken": 0.5, "lost_in_the_exchange": 0.5}, "kept_back_bonds": {"to": "O", "length_Å": [1.948, 1.916], "ICOHP_eV": [-4.8, -5.28], "ICOBI": [0.512, 0.559]}}], "broken_back_bonds_in_the_cell": 2}, "levels_eV": {"about": "The edges are the highest filled and lowest empty levels on the mesh, from the vacuum over the top face. The whole slab's are often states of its untreated back, so the upper half's take only levels with a third or more of their weight above about the starting slab's middle, and can jump by 1 eV or more as a level crosses that share. They are a thin slab's, which may be surface states, and aren't the bulk's ionisation energy or electron affinity.", "edges": {"r²SCAN+rVV10": {"before": {"whole_slab": [-7.34, -5.38], "upper_half": [-7.34, -4.66]}, "after": {"whole_slab": [-7.04, -5.0], "upper_half": [-7.04, -5.0]}}, "HSE06": {"before": {"whole_slab": [-8.12, -5.04], "upper_half": [-8.12, -4.31]}, "after": {"whole_slab": [-7.81, -4.64], "upper_half": [-7.81, -4.64]}}}, "rise_of_the_vacuum_level_over_the_held_atoms'_potential": {"r²SCAN+rVV10": -0.41, "RPBE": -0.39, "rev-vdW-DF2": -0.38, "HSE06": -0.43}}, "other_structures": {"others_that_r²SCAN+rVV10_relaxed_to_within_0.01_to_0.2_eV_a_cell": 1, "some_with_other_sites_or_bonds (which needn't be the next lowest)": [{"r²SCAN+rVV10_energy_above_this_one_eV_a_cell": 0.21, "added_atoms": "2 F bonded to 2 Ga. Broken bonds of the surface's own: 5. New ones: 2."}, {"r²SCAN+rVV10_energy_above_this_one_eV_a_cell": 0.47, "added_atoms": "1 F bonded to 1 Ga; 1 F bonded to 2 Ga. Broken bonds of the surface's own: 0."}]}, "structure": {"about": "Relaxed in r²SCAN+rVV10, in Cartesian Å, and without its 61 deepest atoms.", "cell": [[11.595, 0.0, 0.0], [-2.913, 11.854, 0.0], [0.0, 0.0, 27.0]], "added": ["F -0.84 7.78 11.22", "F -0.24 2.01 9.57"], "others": ["O 10.04 4.12 11.18", "O 4.10 4.11 11.15", "O 4.67 7.67 11.14", "Ga 4.38 5.89 10.84", "Ga 10.08 5.84 10.70", "O 8.59 6.49 10.01", "Ga 9.77 3.05 9.78", "O 8.48 1.71 9.66", "O 2.87 5.79 9.65", "O 2.58 1.83 9.64", "O 6.21 9.97 9.64", "Ga 3.15 3.76 9.64", "O -0.01 6.14 9.64", "O 0.38 10.04 9.63", "Ga 5.63 7.98 9.63", "O 5.82 6.00 9.59", "Ga -0.09 8.10 9.53", "Ga 5.81 11.75 9.34", "Ga 2.92 0.03 9.34", "Ga 8.67 7.06 8.34", "Ga 2.93 6.96 8.30", "O 1.41 8.08 8.29", "O 1.59 3.82 8.26", "Ga 0.12 4.95 8.26", "Ga 1.22 1.91 8.25", "Ga 5.85 4.83 8.24", "O -1.48 11.83 8.20", "O 7.25 0.00 8.20", "O 10.11 3.99 8.18", "O 7.08 8.04 8.17", "O 4.36 0.02 8.16", "O 7.38 3.80 8.12", "O -1.34 8.06 8.11", "O 4.43 8.01 8.10", "O 7.21 11.81 8.10", "O 4.29 3.82 8.09", "Ga 7.29 1.93 8.05", "Ga 1.48 9.98 8.03", "Ga 7.24 9.92 8.00", "O 8.66 6.01 6.80", "O 2.83 5.95 6.73", "Ga 8.80 4.10 6.72", "O 0.07 5.94 6.70", "O 5.85 5.89 6.69", "O 0.13 1.97 6.69", "O 5.97 1.93 6.67", "Ga -1.48 10.82 6.67", "O 2.76 9.90 6.66", "Ga 4.34 1.10 6.65", "O 8.56 9.85 6.65", "Ga 4.32 10.83 6.65", "Ga 3.03 4.03 6.63", "O 2.77 2.07 6.63", "O 8.63 2.07 6.62", "Ga 10.17 1.03 6.61", "O 0.10 9.80 6.61", "Ga 5.62 7.78 6.60", "O 5.87 9.79 6.58"]}, "beyond_DFT": {"method": "The RPA is exact exchange and the random-phase approximation's correlation on PBEsol's orbitals, in our DFT code, as single points without spin on the r²SCAN+rVV10 structures, and rSE adds renormalised single excitations. The slabs have one shifted k-point, or 2×2 where that needed a large correction, and 10 Å or more of vacuum, and the response a cutoff of 200 eV, with our DFT code's own corrections for the mesh and that cutoff. A 2×2 mesh moved three such energies by at most 2%, and six with large corrections by 1 to 22% (about 0.02 eV at most). 400 eV moved three on Si(100) by about 1%. These values haven't been checked against measurements.", "k_mesh": "1×1", "reaction": "O(surface) + 2 HF(g) → 2 F(surface) + H₂O(g)", "mean_from_the_starting_surface_eV": {"RPA": -2.25, "RPA+rSE": -2.31}}, "run_times": ["r²SCAN+rVV10 relaxation of the starting surface in our DFT code, with other functionals' single points, 2 runs (120 atoms): 892 to 924 s each on 16 vCPUs (AMD EPYC, Intel Xeon 6975P-C).", "r²SCAN+rVV10 relaxations of a gas in our DFT code, with other functionals' single points, 4 runs (2 to 3 atoms): 143 to 1,851 s each on 8 vCPUs (AMD EPYC).", "relaxations with the treatment undone, on the learned potential PET-MAD-S (1.6): 115 s on 16 vCPUs (AMD EPYC 9755).", "HSE06 single points in our DFT code, from r²SCAN+rVV10's states, 2 runs (120 to 121 atoms): 2,494 to 2,570 s each on 32 vCPUs (AMD EPYC 9755, Intel Xeon).", "basin hopping on the learned potentials PET-MAD-XS and PET-MAD-S (1.6), 3 runs (121 atoms): 1,043 to 1,503 s each on 16 vCPUs (AMD EPYC, Intel Xeon).", "r²SCAN+rVV10 relaxations of a coverage's candidates in our DFT code, with other functionals' single points, 2 runs (121 atoms): 903 to 4,241 s each on 16 vCPUs (AMD EPYC, Intel Xeon).", "relaxations with a learned potential, and not DFT, 2 runs (121 atoms): 1 to 3 s each on one shared H100.", "a look for atoms to remove, on the learned potential PET-MAD-S (1.6): 2 s on 16 vCPUs (Intel Xeon).", "the RPA on PBEsol's orbitals, in our DFT code, 3 runs (3 to 121 atoms): 14 to 57 s each on one H100.", "the RPA on PBEsol's orbitals, in our DFT code (2 atoms): 10 s on one H200."]}